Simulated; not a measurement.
{"formula": "Ba2GdUO6", "space_group": "Fm-3m", "property": "relaxed structure and formation energy", "method": {"name": "r²SCAN+U (U = 1 eV on uranium)", "program": "dft", "known_error": "On oxides and halides of Ce and uranium in our tests, it missed measured formation enthalpies by 0.04 eV per atom on average."}, "notes": ["A learned potential took the relaxation's first steps, and DFT finished it. No distortion of lower symmetry was looked for, except any that an order of spins or orbitals brings, so the crystal may be unstable against one.", "The values with spin–orbit coupling rest on a further run, with no atom moved and the spins started along c. All the others leave it out.", "The hull is built from a list of measured and predicted phases of these elements, in the same method. Most of those were relaxed by a learned potential and then loosely by DFT, which in a few left the potential's cell as it was.", "The energies of the metals with a U, and of O₂, F₂ and Cl₂, each have a shift that is fitted to measured formation enthalpies.", "The relaxed crystal is itself among the listed phases, one from the Materials Project.", "The moments on uranium are the spins alone, without the orbital moment, which opposes the spin and is usually as large or larger. The real moments on uranium, and their order, may be quite different, or they may vanish.", "Uranium has no stable isotope, so this crystal is radioactive.", "The formation energy isn't corrected for spin–orbit coupling.", "In our tests on UO₂, CeO₂ and CeF₃, the gap in r²SCAN+U was about 1 to 3 eV too narrow (against the measured gaps in Chen and Kaltsoyannis, J. Phys. Chem. C 126, 11426, 2022; Lukens et al., Chemical Science, 2023; and Itoh et al., Journal of Luminescence, 2009).", "With spin–orbit coupling a gap in r²SCAN+U is usually too narrow, so it needn't be nearer the real one than the gap without.", "r²SCAN+U can choose the wrong magnetic order, or give one to a crystal that really has none."], "caution": "Some of these results are doubtful; see the notes after them.", "structure": {"cell": {"a": 8.81}, "sites": [["Ba", "8c", 0.25, 0.25, 0.25], ["Gd", "4a", 0, 0, 0], ["U", "4b", 0.5, 0.5, 0.5], ["O", "24e", 0.2567, 0, 0]], "relaxed_in": "r²SCAN+U (U = 1 eV on uranium)", "before_relaxation": {"source": "a calculated one from the Materials Project", "space_group": "Fm-3m", "cell": {"a": 8.868}, "sites": [["Ba", "8c", 0.25, 0.25, 0.25], ["Gd", "4a", 0, 0, 0], ["U", "4b", 0.5, 0.5, 0.5], ["O", "24e", 0.2571, 0, 0]]}}, "values": {"formation_energy_eV_per_atom": -3.526, "energy_above_hull_meV_per_atom": 35, "band_gap_eV": 2.77, "gap_is_direct": true, "least_direct_gap_eV": 2.77, "density_g_per_cm3": 7.44, "volume_Å3_per_atom": 17.09, "magnetic_order": "ferromagnetic", "kind_of_order_is_decided_in_this_method": false, "net_moment_μB_per_formula_unit": 8.0, "band_gap_with_spin_orbit_eV": 2.53, "dimensions_of_bonding": 3, "is_polar": false, "nearest_neighbours_Å": {"U–O": 2.14, "Gd–O": 2.26, "Ba–O": 3.12}, "neighbours": {"Ba": "12 O at 3.12 Å [BaO₁₂ cuboctahedron]", "Gd": "6 O at 2.26 Å [GdO₆ octahedron]", "U": "6 O at 2.14 Å [UO₆ octahedron]", "O": "1 U at 2.14 Å, 1 Gd at 2.26 Å and 4 Ba at 3.12 Å"}, "shortest_distances_of_other_pairs_Å": {"Ba–Gd": 3.81, "Ba–U": 3.81}, "lowest_mixture_of_other_formulas": [{"formula": "Ba2U2O7", "space_group": "Imma", "share_of_atoms": 0.367, "formation_energy_eV_per_atom": -3.538, "structure_is_from": "the Materials Project"}, {"formula": "BaGd2O4", "space_group": "Pnma", "share_of_atoms": 0.35, "formation_energy_eV_per_atom": -3.564, "structure_is_from": "the Materials Project"}, {"formula": "Ba3UO6", "space_group": "P2_1/c", "share_of_atoms": 0.167, "formation_energy_eV_per_atom": -3.296, "structure_is_by_analogy": true}, {"formula": "Ba2UO4", "space_group": "Pbam", "share_of_atoms": 0.117, "formation_energy_eV_per_atom": -3.29, "structure_is_from": "Alexandria"}], "energy_above_that_mixture_meV_per_atom": -48}, "notes_on_the_results": {"notes": ["Another state ties with parallel spins, which are shown by convention.", "The lowest orders that were compared lie within 1 meV per magnetic atom of each other, so in this method the crystal would order only below about 10 K, if at all, unless other pairs of spins couple more strongly.", "Through its 12 O, Ba shares faces with 6 Ba, 4 Gd and 4 U, and corners with 12 Ba. Through its 6 O, Gd shares faces with 8 Ba, and corners with 6 U. Through its 6 O, U shares faces with 8 Ba, and corners with 6 Gd.", "The formation energy is relative to bcc Ba, ferromagnetic hcp Gd, uranium's fitted energy and O₂'s fitted energy.", "The crystal lies 35 meV per atom above another structure of this formula, one from OQMD in space group C2/m. That structure has a formation energy of −3.561 eV per atom and 16.8 Å³ per atom, and is listed with 10 atoms in its primitive cell. On its own mesh of k-points, that structure's gap is 2.7 eV in r²SCAN+U (a full calculation may find another magnetic order, and a gap that differs by about 1 eV).", "The magnetic order is undecided, since the lowest states are too close to rank with confidence.", "The gap depends on the order: in r²SCAN+U and on the same k-points, another state, with opposed spins and no net moment, has a gap that is 0.08 eV wider.", "Occupations of the f shells' natural orbitals, out of 1 for each spin, with U = 1 eV on uranium: U, majority 1.00, 0.23 × 3, 0.08 × 3 and minority 0.18 × 3, 0.08 × 3, 0.00. These 5f orbitals are found without spin–orbit coupling, which would mix them, so the real states are combinations of them.", "The electrons with a U may settle in several states, and this is the lowest that a search found in this cell.", "The band gap is direct, at L. Both edges of the gap belong to the majority spin. The valence bands are as high at W, to within 0.01 eV."]}, "run_times": {"relaxation_and_ground_state": ["r²SCAN+U single point, 12 runs (spin-polarised): from 15 s (10 atoms, 4×4×4 k-mesh, light settings) to 3.0 min (40 atoms, 16 k-points, light settings) on 4 vCPUs (Intel Xeon), summing to 9.1 min.", "r²SCAN+U single point, 2 runs (spin-polarised): 35 s (20 atoms, 108 k-points) and 80 s (40 atoms, 54 k-points) on 16 vCPUs (Intel Xeon).", "r²SCAN+U search for the lowest filling of the orbitals, 2 runs (10 atoms, 16 k-points, spin-polarised, light settings): 14 to 80 s each on 4 vCPUs (Intel Xeon).", "r²SCAN+U relaxation (10 atoms, 4×4×4 k-mesh, spin-polarised, 5 steps): 33 s on 4 vCPUs (Intel Xeon).", "r²SCAN+U single point with band energies, 3 runs (10 atoms, spin-polarised): from 23 s (4×4×4 k-mesh, bands at 10 k-points) to 58 s (6×6×6 k-mesh, bands at 24 k-points) on 4 vCPUs (Intel Xeon), summing to 1.9 min.", "r²SCAN+U+SOC single point with band energies (10 atoms, 4×4×4 k-mesh, bands at 10 k-points): 3.7 min on 4 vCPUs (Intel Xeon).", "r²SCAN+U+SOC single point with band energies (10 atoms, 4×4×4 k-mesh, with a search for the band edges over many further k-points): 1.9 min on 16 vCPUs (Intel Xeon).", "Together these used 2.2 vCPU-hours."]}}